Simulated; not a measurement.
{"formula": "La7Pd3", "space_group": "P6_3mc", "property": "surface energy and work function", "of": {"face": "(1 0 -1 1)", "terminations": ["LaPd2, with 4 La at 0.14 Å beneath it as cut", "Pd, with 3 La at 0.25 Å and 2 La at 0.45 Å beneath it as cut"]}, "method": {"name": "r²SCAN on a slab", "program": "dft", "known_error": "In our r²SCAN tests, work functions were 0.2 eV too low on average and up to 0.7 (37 faces of 16 crystals), and five elements' mean surface energies within 21% of measurement; compounds' are untested."}, "notes": ["The surface stress is rough: in our test on one face of a metal, it went from 0.8 to 1.9 N/m with the mesh and the thickness.", "The cut breaks 21.6 La–La (3.57 to 4.04 Å) and 13.0 La–Pd (2.96 to 3.79 Å) bonds per nm², for the two new faces together.", "The slab's two sides differ, so its energy and stress are their means, and any pair of numbers is in the order of the terminations.", "The slab is bare and stoichiometric. A learned potential (PET-OMat) chose its cut and starting positions, from which r²SCAN relaxed it, with its middle held. A reconstruction may have been missed, and no other thickness was tried."], "structure": {"cell": {"a": 10.355, "c": 6.633}, "sites": [["La", "2b", "1/3", "2/3", 0], ["La", "6c", 0.1253, 0.8747, 0.215], ["La", "6c", 0.4634, 0.5366, 0.5159], ["Pd", "6c", 0.1883, 0.8117, 0.7599]], "relaxed_in": "r²SCAN", "starting_structure": "a calculated one from the Materials Project", "slab": {"atoms": 40, "thickness_A": 10.7, "surface_cell": {"a": 10.35, "b": 12.3, "gamma": 65.1}}}, "values": {"mean_surface_energy_J_per_m2": 0.9, "work_function_eV": [2.88, 2.88], "mean_tensile_surface_stress_averaged_over_directions_N_per_m": 0.6, "outer_atoms_move_out_from_slab_middle_A": [{"La": 0.1, "Pd": -0.41}, {"Pd": -0.55}]}, "ground_state": {"method": "r²SCAN", "program": "dft", "energy_above_hull_meV_per_atom": 0, "magnetic_order": "none"}, "notes_on_the_results": {"notes": ["Another cut of this face gives 0.91 J/m², as the mean of its two sides."]}, "run_times": {"this_property": ["The learned potential PET-OMat, first guess at the structure, which DFT may not use (20 atoms): 13 s on 4 vCPUs (AMD EPYC).", "The learned potential PET-OMat, screening and relaxations of candidate slabs, 3 runs (at most 112 atoms): from 81 s (1 face) to 3.3 min (11 faces) on 16 vCPUs (AMD EPYC), summing to 6.8 min.", "r²SCAN relaxation in a fixed cell, 5 runs (40 atoms, cell with vacuum): from 77 s (16 k-points, 6 steps) to 3.4 min (24 k-points, 7 steps) on 16 vCPUs (AMD EPYC), summing to 11 min.", "r²SCAN single point, 8 runs: from 50 s (20 atoms, 360 k-points) to 3.0 min (40 atoms, 36 k-points, cell with vacuum) on 16 vCPUs (AMD EPYC), summing to 16 min.", "Together these used 9.0 vCPU-hours.", "These runs were for 5 cuts of its faces together."]}}